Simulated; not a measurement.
{"formula": "NaCuCdS2", "space_group": "P3m1", "property": "Bader charges", "method": {"name": "r²SCAN, with Bader's analysis of the density", "program": "our DFT code", "known_error": "In our tests on over 100 crystals, our DFT code's and VASP's mean charges of an element differed by 0.01 e in the median, and by about 0.3 e at most, in perchlorates, where our DFT code's match a calculation with all the electrons."}, "notes": ["Sites are numbered by element in the order of the structure's list, and are given only where an element's atoms differ by 0.05 e or more.", "A Bader charge is not an oxidation state: in a salt it's usually smaller, and in an alloy it also counts how the atoms share the space.", "Our own script averages the atoms' charges, and gives any maximum of the density on a bond between two like atoms of a non-metal or metalloid to those atoms.", "The remaining notes are on the crystal's structure and ground state.", "r²SCAN puts Cu's and Ag's filled d levels too high, so such a compound's gap is typically 0.6 to 1.1 eV too narrow, and can close."], "values": {"mean_charges_e": {"Na": 0.86, "Cu": 0.39, "Cd": 0.9, "S": -1.08}, "charges_of_unlike_sites_e": {"S1": -1.13, "S2": -1.03}, "mean_basin_volumes_Å3": {"Na": 9.1, "Cu": 16.0, "Cd": 19.2, "S": 27.9}}, "structure": {"cell": {"a": 3.956, "c": 7.386}, "sites": [["Na", "1a", 0, 0, 0], ["Cu", "1b", "1/3", "2/3", 0.2802], ["Cd", "1c", "2/3", "1/3", 0.605], ["S", "1b", "1/3", "2/3", 0.7616], ["S", "1c", "2/3", "1/3", 0.2609]], "relaxed_in": "r²SCAN", "starting_structure": "a calculated one, made by putting other elements into a structure from the Materials Project or the Crystallography Open Database and relaxing it with the learned potential PET-OMat"}, "ground_state": {"method": "r²SCAN", "program": "our DFT code", "energy_above_hull_meV_per_atom": 12, "magnetic_order": "none"}, "run_times": {"this_property": ["Our DFT code, r²SCAN single point with Bader charges (5 atoms, 450 k-points): 21 s on 4 vCPUs (Intel Xeon)."]}}